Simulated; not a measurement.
{"material": "amorphous SiO₂/largely crystalline HfO₂ with an oxide layer of 75% W and 25% Ce", "family": "dipole layers between amorphous silica and largely crystalline hafnia", "design": {"dopant": "W", "codopant": "Ce", "share": 25}, "added_cations_1e14_per_cm2": {"Ce": 1.81, "W": 5.44}, "method": "Learned potentials made this structure. NEP89 quenched the two films, and PET-MAD relaxed them, and then, with every mass set to 25 u, melted the middle of the stack at 5000 K, held it at 3200 K for 4.5 ps, cooled it to 1400 K in 9 ps and then to 100 K, and relaxed it. r²SCAN at 500 eV (PAW, Γ point, dipole correction) then relaxed it for up to 12 steps, towards 0.12 eV/Å. Atoms tagged 0 stayed where the potentials put them, and those tagged 2 moved as one body. The undoped stacks' and crystalline oxides' values were calculated beforehand in the DFT code, with the same PAW files. A threshold shift is the vacuum step of a blank, which is the same stack with a layer of HfO₂, less this stack's.", "check_against_measurements": "This method missed its check: for six elements, differences between mean shifts were 0.32 V off, where 0.25 was allowed and predicting no change gives 0.44. That supports a large change's direction, and not its size. The other quantities are unchecked. No measured shift was compared for Ce. No measured shift was compared for W.", "limits": "There is no silicon channel, gate metal or fixed charge, and the layer was put at the interface by hand. The potentials have no explicit long-range electrostatics. PET-MAD's energies favour large dipoles more than r²SCAN's do, so it probably exaggerates differences between layers. The slab's free faces can set its gap. The melt's height is fixed by an assumed volume for each oxide, which the added thickness mostly repeats.", "note": "This is one small glass. Its step scatters from glass to glass by 0.6 to 1.2 V, depending on the layer, so only the mean of many is a prediction. A state's shares are as the DFT code divides it among the atoms, and another division would give other shares.", "zero_of_the_shifts": "The blank only adds HfO₂ to HfO₂, which should shift nothing, yet its vacuum step lies 0.26 ± 0.05 V from that of the stack with no layer, for an unknown cause. So the zero of these shifts is unsure by about that much, and those from the blank were mostly more negative than the measured ones.", "threshold_shift_of_all_cells_V": {"mean": -0.38, "standard_error": 0.066, "cells": 123, "mean_from_the_stack_with_no_layer": -0.108}, "r2SCAN": {"vacuum_step_hafnia_less_silica_eV": -1.16, "slab_gap_eV": 1.809, "highest_filled_state_shares": {"O": 0.95, "Si": 0.0, "Hf": 0.05, "W": 0.0, "Ce": 0.0}, "lowest_empty_state_shares": {"O": 0.03, "Si": 0.0, "Hf": 0.0, "W": 0.0, "Ce": 0.97}, "threshold_shift_V": -0.433, "largest_force_left_eV_per_angstrom": 0.105, "dopants": {"Ce": {"effective_coordination_number": 4.2, "oxygen_bond_angstrom": 2.182, "share_of_its_oxygens_on_Si": 0.1, "share_of_its_oxygens_on_Hf": 0.2}, "W": {"effective_coordination_number": 4.3, "oxygen_bond_angstrom": 1.816, "share_of_its_oxygens_on_Si": 0.11, "share_of_its_oxygens_on_Hf": 0.52}}, "Si_O_Si_bridges": 46, "oxygens_on_one_Si": 4, "O_O_bonds": 0}, "structure_from_the_learned_potentials": {"cell_angstrom": [10.5, 10.5, 31.0], "elements": "O O O Si O O Si O O Si Si Si O O Si Si O Si O Si O Si Si Si O O Si O Si O O O Si Si O O Si O O Si O O Si O O O O O O O O O O Si O Si Si O O Si O O O O O O O O Si O O O O O O O Hf Hf Hf Hf Hf Hf O Hf O Hf O O O O Hf O Hf O O O Hf O O Hf O O O O O O Hf Hf O O O O Hf Hf O O O O O O O O O O Hf O O O O O Hf Hf Hf Hf O Hf O Hf O O O O O Hf W O O O O O O O O Ce O O O W W O O Ce O O W O O W O O O O O W", "tags": "100100001000001110111101111100100010100001000010111100110001100001110101211222212111111212221122221122111111212121212111212221212211222212121221111111111111111111111111111111", "positions_angstrom": [[1.464, 10.138, 12.842], [1.394, 6.51, 7.72], [8.62, 4.161, 5.462], [0.483, 6.311, 11.233], [8.257, 10.079, 9.002], [5.277, 7.773, 5.934], [3.845, 8.242, 6.502], [9.301, 0.424, 6.901], [5.058, 8.373, 10.418], [4.896, 7.31, 9.213], [1.675, 0.043, 9.088], [8.517, 4.153, 8.59], [9.757, 8.275, 7.634], [2.667, 0.768, 8.051], [8.383, 10.065, 10.673], [6.942, 2.246, 11.352], [5.632, 2.356, 12.304], [6.628, 7.547, 6.788], [4.335, 5.937, 9.896], [2.749, 0.149, 12.07], [4.039, 2.242, 10.215], [7.509, 7.611, 12.415], [4.367, 3.67, 6.505], [4.703, 8.293, 12.009], [9.779, 10.462, 11.458], [9.902, 5.24, 11.785], [8.348, 4.89, 11.468], [0.638, 7.344, 12.506], [2.022, 5.938, 6.337], [6.277, 7.185, 8.355], [7.995, 8.564, 11.17], [3.202, 4.806, 6.371], [3.911, 0.792, 7.04], [8.727, 9.536, 7.552], [6.519, 2.635, 9.823], [3.847, 7.892, 8.106], [10.448, 0.226, 12.955], [3.892, 2.138, 6.082], [4.679, 3.568, 8.094], [0.535, 7.675, 8.44], [0.061, 2.708, 6.631], [7.996, 3.362, 11.893], [7.195, 4.681, 6.133], [7.486, 8.92, 6.72], [1.434, 8.998, 8.684], [0.747, 5.16, 5.62], [8.577, 7.559, 13.585], [3.81, 9.864, 6.26], [0.048, 7.109, 9.9], [7.385, 0.699, 11.285], [6.055, 8.162, 12.86], [3.089, 1.699, 12.563], [7.202, 4.192, 7.671], [10.064, 4.243, 6.282], [7.33, 6.032, 11.989], [3.49, 5.681, 11.274], [5.148, 2.332, 9.023], [7.341, 6.294, 6.072], [0.371, 0.977, 8.887], [4.139, 2.679, 11.774], [2.368, 0.1, 10.518], [2.702, 7.331, 5.748], [9.688, 4.899, 7.733], [8.979, 2.593, 8.707], [5.714, 4.137, 5.655], [1.905, 5.617, 10.969], [3.842, 4.258, 11.96], [8.228, 4.994, 9.881], [9.943, 1.676, 7.755], [3.786, 6.958, 12.238], [5.21, 1.019, 8.036], [3.976, 9.668, 12.419], [9.974, 0.8, 25.538], [1.587, 2.787, 17.652], [10.008, 9.547, 21.918], [1.225, 3.194, 23.522], [2.977, 4.611, 24.003], [1.224, 1.948, 25.11], [8.23, 7.193, 25.113], [10.022, 5.804, 20.121], [6.477, 4.612, 24.002], [8.305, 3.179, 21.255], [1.988, 1.581, 20.392], [8.378, 8.454, 21.332], [4.628, 9.444, 19.879], [9.24, 9.104, 18.112], [6.434, 9.621, 21.873], [8.236, 8.442, 23.53], [4.7, 4.231, 19.901], [1.226, 5.721, 23.722], [9.977, 9.857, 24.016], [1.228, 8.443, 23.529], [0.984, 2.981, 21.411], [2.964, 7.016, 21.818], [9.98, 8.489, 25.492], [2.976, 8.491, 25.486], [8.226, 1.946, 25.108], [2.974, 3.244, 25.478], [4.359, 1.207, 20.788], [6.257, 5.59, 20.034], [9.975, 3.242, 25.483], [4.725, 0.473, 23.719], [4.546, 10.069, 15.998], [0.065, 1.711, 13.534], [6.699, 1.956, 21.133], [1.301, 6.824, 19.953], [4.716, 8.132, 21.435], [2.924, 5.594, 20.291], [4.728, 5.725, 23.714], [9.974, 4.444, 21.847], [6.474, 3.242, 25.474], [3.662, 7.664, 16.779], [2.974, 9.859, 24.012], [6.234, 0.264, 20.148], [2.981, 6.048, 25.531], [6.43, 4.383, 21.854], [8.228, 0.469, 23.723], [9.826, 1.96, 21.253], [1.418, 9.512, 19.953], [2.97, 4.108, 21.832], [2.976, 0.803, 25.534], [4.548, 6.76, 19.922], [1.224, 0.471, 23.725], [4.723, 3.199, 23.519], [6.475, 9.86, 24.011], [9.906, 2.448, 16.31], [6.478, 6.049, 25.53], [9.026, 7.54, 19.488], [8.232, 3.194, 23.521], [8.228, 5.722, 23.719], [2.345, 9.268, 16.625], [4.845, 3.021, 21.447], [4.724, 1.949, 25.104], [4.729, 7.195, 25.109], [9.976, 6.047, 25.535], [9.977, 4.609, 24.007], [8.174, 4.816, 19.959], [1.228, 7.194, 25.114], [6.645, 7.16, 21.253], [6.479, 8.491, 25.483], [3.007, 9.596, 21.844], [4.727, 8.447, 23.527], [6.473, 0.802, 25.532], [1.163, 8.201, 21.488], [5.124, 1.117, 16.584], [0.615, 8.978, 17.501], [10.2, 5.312, 17.945], [7.982, 9.818, 19.746], [8.578, 0.315, 17.239], [1.502, 8.298, 14.958], [8.337, 7.962, 16.843], [6.17, 6.742, 15.508], [9.834, 9.658, 14.059], [1.472, 2.293, 15.207], [1.822, 0.414, 15.625], [1.419, 4.568, 15.793], [7.738, 3.929, 16.533], [4.875, 6.307, 16.625], [1.355, 4.524, 17.57], [3.901, 2.265, 16.081], [9.925, 7.044, 21.736], [8.198, 5.961, 16.499], [3.005, 0.076, 18.204], [10.097, 6.52, 15.222], [10.467, 7.866, 14.137], [5.651, 1.091, 18.324], [4.207, 4.96, 15.829], [2.894, 0.063, 20.004], [2.832, 5.4, 18.151], [6.148, 5.869, 17.967], [1.136, 4.304, 19.876], [8.384, 2.483, 18.803], [6.739, 1.625, 15.912], [8.348, 2.147, 17.074]]}, "structure_after_r2SCAN": {"cell_angstrom": [10.5, 10.5, 31.0], "elements": "O O O Si O O Si O O Si Si Si O O Si Si O Si O Si O Si Si Si O O Si O Si O O O Si Si O O Si O O Si O O Si O O O O O O O O O O Si O Si Si O O Si O O O O O O O O Si O O O O O O O Hf Hf Hf Hf Hf Hf O Hf O Hf O O O O Hf O Hf O O O Hf O O Hf O O O O O O Hf Hf O O O O Hf Hf O O O O O O O O O O Hf O O O O O Hf Hf Hf Hf O Hf O Hf O O O O O Hf W O O O O O O O O Ce O O O W W O O Ce O O W O O W O O O O O W", "tags": "100100001000001110111101111100100010100001000010111100110001100001110101211222212111111212221122221122111111212121212111212221212211222212121221111111111111111111111111111111", "positions_angstrom": [[1.392, 10.224, 12.834], [1.394, 6.51, 7.72], [8.62, 4.161, 5.462], [0.456, 6.334, 11.264], [8.257, 10.079, 9.002], [5.277, 7.773, 5.934], [3.845, 8.242, 6.502], [9.301, 0.424, 6.901], [5.035, 8.386, 10.41], [4.896, 7.31, 9.213], [1.675, 0.043, 9.088], [8.517, 4.153, 8.59], [9.757, 8.275, 7.634], [2.667, 0.768, 8.051], [8.375, 10.064, 10.657], [6.935, 2.236, 11.351], [5.621, 2.352, 12.291], [6.628, 7.547, 6.788], [4.318, 5.945, 9.895], [2.712, 0.172, 12.078], [4.034, 2.249, 10.201], [7.477, 7.622, 12.424], [4.367, 3.67, 6.505], [4.673, 8.313, 12.0], [9.807, 10.49, 11.319], [9.884, 5.23, 11.778], [8.33, 4.892, 11.462], [0.521, 7.364, 12.544], [2.022, 5.938, 6.337], [6.277, 7.185, 8.355], [8.046, 8.565, 11.213], [3.202, 4.806, 6.371], [3.911, 0.792, 7.04], [8.727, 9.536, 7.552], [6.523, 2.619, 9.818], [3.847, 7.892, 8.106], [10.384, 0.324, 12.828], [3.892, 2.138, 6.082], [4.679, 3.568, 8.094], [0.535, 7.675, 8.44], [0.061, 2.708, 6.631], [7.974, 3.367, 11.89], [7.195, 4.681, 6.133], [7.486, 8.92, 6.72], [1.434, 8.998, 8.684], [0.747, 5.16, 5.62], [8.432, 7.521, 13.703], [3.81, 9.864, 6.26], [0.052, 7.11, 9.904], [7.384, 0.69, 11.299], [6.038, 8.216, 12.826], [3.079, 1.712, 12.536], [7.202, 4.192, 7.671], [10.064, 4.243, 6.282], [7.318, 6.045, 11.98], [3.482, 5.692, 11.281], [5.148, 2.332, 9.023], [7.341, 6.294, 6.072], [0.371, 0.977, 8.887], [4.131, 2.682, 11.759], [2.36, 0.094, 10.518], [2.702, 7.331, 5.748], [9.688, 4.899, 7.733], [8.979, 2.593, 8.707], [5.714, 4.137, 5.655], [1.888, 5.65, 11.026], [3.842, 4.262, 11.946], [8.21, 4.996, 9.875], [9.943, 1.676, 7.755], [3.795, 6.96, 12.246], [5.21, 1.019, 8.036], [3.911, 9.66, 12.429], [9.472, 1.18, 25.458], [0.937, 3.055, 17.596], [9.512, 9.934, 21.823], [0.723, 3.573, 23.442], [2.475, 4.99, 23.923], [0.722, 2.328, 25.03], [7.728, 7.572, 25.033], [9.506, 6.178, 20.01], [5.975, 4.991, 23.922], [7.786, 3.614, 21.284], [1.475, 1.927, 20.372], [7.888, 8.852, 21.219], [4.137, 9.81, 19.809], [8.712, 9.475, 17.961], [5.955, 10.016, 21.781], [7.734, 8.822, 23.45], [4.222, 4.594, 19.803], [0.724, 6.101, 23.643], [9.475, 10.236, 23.936], [0.726, 8.822, 23.45], [0.455, 3.359, 21.321], [2.474, 7.392, 21.713], [9.478, 8.869, 25.412], [2.474, 8.871, 25.406], [7.724, 2.325, 25.028], [2.472, 3.623, 25.398], [3.88, 1.59, 20.694], [5.769, 5.954, 19.916], [9.473, 3.621, 25.403], [4.223, 0.852, 23.639], [4.062, 10.398, 15.916], [-0.086, 1.833, 13.321], [6.22, 2.388, 20.944], [0.794, 7.175, 19.877], [4.236, 8.492, 21.342], [2.422, 5.957, 20.188], [4.226, 6.105, 23.635], [9.49, 4.844, 21.795], [5.972, 3.622, 25.394], [3.255, 8.025, 16.905], [2.472, 10.239, 23.932], [5.749, 0.647, 20.051], [2.479, 6.428, 25.451], [5.9, 4.785, 21.791], [7.726, 0.849, 23.644], [9.279, 2.389, 21.076], [0.959, 9.842, 19.852], [2.473, 4.484, 21.736], [2.474, 1.182, 25.454], [4.058, 7.115, 19.82], [0.722, 0.85, 23.645], [4.221, 3.578, 23.439], [5.973, 10.24, 23.931], [9.438, 2.713, 15.88], [5.976, 6.428, 25.45], [8.555, 7.94, 19.386], [7.73, 3.573, 23.442], [7.726, 6.102, 23.639], [1.909, 9.601, 16.65], [4.341, 3.409, 21.355], [4.222, 2.328, 25.024], [4.227, 7.575, 25.029], [9.474, 6.426, 25.455], [9.475, 4.988, 23.927], [7.678, 5.153, 19.912], [0.726, 7.573, 25.034], [6.159, 7.546, 21.126], [5.977, 8.87, 25.403], [2.513, 9.987, 21.771], [4.225, 8.827, 23.447], [5.971, 1.182, 25.452], [0.654, 8.558, 21.404], [4.613, 1.456, 16.488], [0.101, 9.343, 17.364], [9.67, 5.625, 17.848], [7.478, 10.204, 19.6], [8.079, 0.668, 16.983], [1.405, 8.552, 14.897], [7.808, 8.278, 16.756], [5.656, 7.155, 15.401], [9.656, 9.763, 13.884], [1.045, 2.564, 15.135], [1.394, 0.669, 15.55], [0.938, 4.82, 15.718], [7.371, 4.322, 16.008], [4.438, 6.672, 16.579], [0.802, 4.806, 17.494], [3.349, 2.596, 16.062], [9.406, 7.425, 21.635], [7.783, 6.336, 16.125], [2.534, 0.482, 18.152], [9.968, 6.947, 15.455], [10.377, 8.042, 14.147], [5.184, 1.416, 18.204], [3.706, 5.356, 15.784], [2.405, 0.436, 19.958], [2.28, 5.672, 18.083], [5.74, 6.153, 17.848], [0.606, 4.656, 19.79], [7.906, 2.968, 18.316], [6.159, 1.994, 15.688], [7.858, 2.482, 16.664]]}, "run_times": ["melt and quench of 2 cells with the learned potential PET-MAD, 64 runs (174 atoms): 2,205 to 5,605 s each on 4 vCPUs (AMD EPYC, Intel Xeon).", "r²SCAN relaxation, 128 runs (174 atoms): 479 to 16,549 s each on 16 vCPUs (AMD EPYC, Intel Xeon).", "HSE06 single point, 4 runs (174 atoms): 662 to 1,140 s each on 16 vCPUs (AMD EPYC, Intel Xeon)."]}